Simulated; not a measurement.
{"formula": "Cu2HgSnSe4", "space_group": "Pmn2_1", "property": "Seebeck coefficient against doping and temperature", "of": {"carriers": "holes"}, "method": {"name": "Boltzmann equation at a constant relaxation time, on r²SCAN's bands with spin–orbit coupling and without rVV10", "program": "The DFT code and BoltzTraP2 26.3.1", "known_error": "In our tests on six undoped semimetals at 300 K, it had the wrong sign in four, and missed the measured coefficients by 9 to 177 μV/K. In later tests with the DFT code on ScAs and WSi₂, whose bands overlap by over 1 eV, it had the right signs, and missed their small coefficients by up to 7 μV/K. In our tests on 18 doped crystals with gaps under 1 eV in r²SCAN, it missed 76 measured coefficients by 24 μV/K in the median, and nine in ten by under 100. Our checks add no k-points between the lines that a note describes, so a value can occasionally be off by several times what they show, above all where many bands cross near an edge, as in a supercell."}, "notes": ["The undoped values hang on the gap, and the coefficient above all on the assumption that electrons and holes have the same relaxation time.", "Each mass is that of one parabolic band with as many holes and the same conductivity or Seebeck coefficient. Those are of the holes alone, and count the undoped crystal's own among them.", "The values without an axis are for grains of all orientations side by side.", "While one sign of carrier conducts, the coefficient depends on how the relaxation time changes with energy, and not on its length. The second set of values has scattering in proportion to the density of states, which in doped crystals missed measurements by more, nearly always falling short, and sometimes had the wrong sign.", "Doping only moves the Fermi level in the static crystal's bands, which is crude at 10²¹ per cm³. Phonon drag and polarons are left out, and whether the crystal can be so doped or so heated isn't calculated.", "The remaining notes are on the crystal's structure and ground state.", "r²SCAN+rVV10 puts Cu's and Ag's filled d levels too high, so such a compound's gap is typically 0.6 to 1.1 eV too narrow, and can close."], "caution": "Some of these results are doubtful; see the notes after them.", "values": {"net_doping_per_cm3": [1e+18, 1e+19, 1e+20, 1e+21], "seebeck_coefficient_microvolt_per_K": {"300 K": [-69, 39, 155, 62], "600 K": [-63, -31, 181, 108], "900 K": [-64, -48, 116, 139]}, "seebeck_coefficient_with_scattering_by_density_of_states_microvolt_per_K": {"300 K": [null, null, null, 32], "600 K": [-63, null, -146, 23], "900 K": [-50, -57, -105, -56]}, "seebeck_coefficient_by_axis_microvolt_per_K": {"a": {"300 K": [null, null, 157, 67], "600 K": [-45, -6, 200, 109], "900 K": [-51, -30, 147, 140]}, "b": {"300 K": [-69, 35, 151, 50], "600 K": [-68, -39, 164, 93], "900 K": [-79, -66, 86, 124]}, "c": {"300 K": [-83, 24, 157, 67], "600 K": [-74, -46, 177, 118], "900 K": [-60, -47, 111, 151]}}, "conductivity_over_relaxation_time_1e18_per_ohm_m_s": {"300 K": [0.74, 0.6, 2.2, 21], "600 K": [2.1, 1.8, 2.6, 20], "900 K": [3.8, 3.6, 3.6, 19]}, "conductivity_over_relaxation_time_by_axis_1e18_per_ohm_m_s": {"a": {"300 K": [null, null, 2.4, 25], "600 K": [1.9, 1.7, 2.8, 24], "900 K": [3.5, 3.3, 3.7, 22]}, "b": {"300 K": [0.77, 0.62, 2.3, 18], "600 K": [2.1, 1.9, 2.5, 17], "900 K": [3.9, 3.6, 3.4, 15]}, "c": {"300 K": [0.75, 0.57, 2.1, 20], "600 K": [2.3, 2.0, 2.5, 20], "900 K": [4.1, 3.8, 3.6, 20]}}, "undoped_seebeck_coefficient_microvolt_per_K": {"300 K": -76, "600 K": -66, "900 K": -65}, "undoped_seebeck_coefficient_with_scattering_by_density_of_states_microvolt_per_K": {"300 K": null, "600 K": -61, "900 K": -49}, "undoped_seebeck_coefficient_by_axis_microvolt_per_K": {"a": {"300 K": null, "600 K": -49, "900 K": -53}, "b": {"300 K": -76, "600 K": -71, "900 K": -81}, "c": {"300 K": -89, "600 K": -76, "900 K": -61}}, "undoped_conductivity_over_relaxation_time_1e18_per_ohm_m_s": {"300 K": 0.79, "600 K": 2.1, "900 K": 3.9}, "undoped_conductivity_over_relaxation_time_by_axis_1e18_per_ohm_m_s": {"a": {"300 K": null, "600 K": 1.9, "900 K": 3.5}, "b": {"300 K": 0.82, "600 K": 2.2, "900 K": 3.9}, "c": {"300 K": 0.81, "600 K": 2.3, "900 K": 4.1}}, "undoped_carriers_of_each_sign_per_cm3": {"300 K": 3e+18, "600 K": 1.1e+19, "900 K": 2.5e+19}, "fermi_level_below_the_valence_band_top_eV": {"300 K": [-0.05, -0.02, 0.06, 0.22], "600 K": [-0.11, -0.09, 0.01, 0.21], "900 K": [-0.17, -0.15, -0.05, 0.18]}, "conductivity_mass_in_electron_masses": {"300 K": [1.2, 1.2, 1.3, 1.3], "600 K": [1.3, 1.3, 1.3, 1.4], "900 K": [1.4, 1.4, 1.4, 1.5]}, "seebeck_mass_in_electron_masses": {"300 K": [1.3, 1.3, 1.5, 2.1], "600 K": [1.7, 1.7, 1.7, 2.0], "900 K": [1.8, 1.8, 1.8, 1.9]}, "highest_power_factor_over_relaxation_time_1e10_W_per_m_K2_s": {"300 K": 8.4, "600 K": 24, "900 K": 37}, "doping_at_that_power_factor_per_cm3": {"300 K": 7e+20, "600 K": 8e+20, "900 K": 1e+21}, "seebeck_coefficient_at_that_power_factor_microvolt_per_K": {"300 K": 73, "600 K": 121, "900 K": 139}, "with_a_coefficient_of_at_least_100_microvolt_per_K": {"highest_power_factor_over_relaxation_time_1e10_W_per_m_K2_s": {"300 K": 7.6}, "doping_at_that_power_factor_per_cm3": {"300 K": 3e+20}, "seebeck_coefficient_at_that_power_factor_microvolt_per_K": {"300 K": 101}}, "gap_of_these_bands_eV": 0.0}, "structure": {"cell": {"a": 8.212, "b": 7.027, "c": 6.734}, "sites": [["Cu", "4b", 0.2496, 0.1656, 0], ["Hg", "2a", 0, 0.3434, 0.4963], ["Sn", "2a", 0, 0.6696, 0.0016], ["Se", "2a", 0, 0.3152, 0.1011], ["Se", "2a", 0, 0.7033, 0.6192], ["Se", "4b", 0.2453, 0.8516, 0.1437]], "relaxed_in": "r²SCAN+rVV10", "starting_structure": "a calculated one from the Open Quantum Materials Database"}, "ground_state": {"method": "r²SCAN+rVV10", "program": "dft", "energy_above_hull_meV_per_atom": 12, "magnetic_order": "none"}, "notes_on_the_results": {"notes": ["The undoped crystal's own electrons and holes change the coefficient by 10 μV/K or more up to 10¹⁹ per cm³ at 300 K, up to 10²⁰ at 600 K and up to 10²⁰ at 900 K, and the second set's often at heavier doping and lower temperature too. Those values, of which some even have their sign reversed, hang on the gap, and on giving electrons and holes the same relaxation time. r²SCAN can close a real gap.", "The bands have next to no gap or overlap, against a gap or overlap of under 0.05 eV without spin–orbit coupling. A narrow gap or an overlap can change much with the method, and these results with it.", "Within 0.3 eV of their top, the valence bands have maxima at a point near k = (0, 0, 0.03) (2 valleys) and at a point near k = (0, 0, 0.07) (2 valleys, 0.11 eV lower). Here k is in the reciprocal axes of the conventional cell. Valleys with a barrier of under 15 meV between them count as one. Where two bands cross, the interpolation can make the crossing look like a valley.", "The sums count the calculated bands' states within 1.2 eV of the band edges, with BoltzTraP2's limit on the Fermi function's argument (fd._FD_XMAX) set to 60. For the second set, our script finds the mean squared velocity at each energy in bins of 0.005 meV, on up to eight randomly shifted k-meshes.", "BoltzTraP2 interpolated the bands from 499 k-points that symmetry leaves distinct, and misses further points near the edges by about 1 meV. The crystal's lattice planes lie up to 8.2 Å apart, so each k-point near a band edge was put on a line of 12 across the zone, at right angles to those planes. As a check, the sums were repeated with lines of half as many, and with a Fourier series that is smoother from one line to the next, and on a coarser mesh of the interpolated bands, each time with other random shifts. That changes the given tables of Seebeck coefficients and conductivities by 5% or less, with a coefficient's size taken as at least 86 μV/K and at most 500. Any that it changes by over 5%, or doesn't give, is null, as is an axis's coefficient wherever its conductivity is. So is any mass or power factor that rests on one, or itself changes by over 10%, or whose best doping isn't settled.", "If the real crystal has a gap, even HSE06 may leave it too narrow or closed, since the structure was relaxed without one, which can move the bonds that set it.", "The highest power factor is sought among the dopings of 10¹⁷ to 10²¹ per cm³ that give the coefficient the carriers' own sign, and leave the Fermi level within 0.5 eV of the gap. At 900 K it is still rising at one of those limits. At 300 K its coefficient is under 100 μV/K in size, so the carriers' own conduction of heat would leave a poor thermoelectric.", "The remaining notes are on the crystal's structure and ground state.", "Another structure of this formula, a measured one (COD 1531986) in space group I-42m, lies 6 meV per atom below the crystal."]}, "run_times": {"this_property": ["r²SCAN single point (16 atoms, 36 k-points): 21 s on 4 vCPUs (Intel Xeon).", "r²SCAN single point (16 atoms, 240 k-points): 37 s on 16 vCPUs (Intel Xeon).", "r²SCAN single point with band energies, 2 runs (16 atoms, 120 k-points): 56 s (bands at 138 k-points) and 1.9 min (bands at 360 k-points) on 16 vCPUs (Intel Xeon).", "r²SCAN single point with band energies, 2 runs (16 atoms, 120 k-points): 59 s (bands at 4 k-points) and 64 s (bands at 7 k-points) on 4 vCPUs (Intel Xeon).", "r²SCAN+SOC single point with band energies, 4 runs (16 atoms, 150 k-points): from 75 s (bands at 29 k-points) to 4.3 min (bands at 71 k-points) on 16 vCPUs (Intel Xeon), summing to 9.4 min.", "r²SCAN+SOC single point with band energies, 3 runs (16 atoms, 150 k-points): from 3.2 min (bands at 124 k-points) to 14 min (bands at 123 k-points) on 16 vCPUs (Intel Xeon), summing to 22 min.", "BoltzTraP2, band interpolation and Boltzmann transport, 4 runs (16 atoms, 18 bands): from 14 s to 39 s (both of those: 499 irreducible k-points) on 4 vCPUs (AMD EPYC), summing to 96 s.", "BoltzTraP2, band interpolation and search for valleys (16 atoms, 18 bands, 135 irreducible k-points): 5 s on 4 vCPUs (Intel Xeon).", "Together these used 9.5 vCPU-hours."]}}